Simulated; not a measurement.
{"formula": "Rb2MnSe2", "space_group": "Ibam", "property": "magnetic ordering temperature, exchange couplings and magnons", "method": {"name": "r²SCAN linear response, with a classical Monte Carlo", "program": "The DFT code and UppASD 6.0.2", "known_error": "On insulators it came within a fifth of the measured ordering temperature for 10 of 16 in our first test, but within a quarter for only 3 of 11 in a second, where it gave 0.5 to 5 times the measured one."}, "notes": ["These values belong to the calculated collinear order, which may well not be the real one, and another order would have others.", "The spins are turned slightly, with all the electrons free to relax, and the energy is mapped on E = −Σ J e·e over pairs of unit vectors, so a positive J favours parallel spins.", "The response is on a k-mesh of 75 points, with 112 empty bands and a smearing of 0.05 eV.", "The model leaves out anisotropy, which can hold a collinear order against a small gain.", "The Curie–Weiss temperature is much rougher than an ordering temperature, and can have the wrong sign where couplings compete.", "A coupling's neighbours are the number of such pairs that an atom of its first site has, on average.", "With the same couplings, quantum spins S would have mean-field and Curie–Weiss temperatures (S + 1)/S times as large as these classical ones.", "For Cr, Mn, Fe and Ni, r²SCAN's couplings are about 1.1 to 1.7 times too strong (judging by Alaei et al., arXiv:2504.15764). Classical spins order too low, which partly hides that in the temperature.", "The remaining notes are on the crystal's structure and ground state.", "Without a U, the gap in r²SCAN+rVV10 of a compound with moments on an open d shell can be several times too narrow.", "r²SCAN+rVV10 can choose the wrong magnetic order, or give one to a crystal that really has none."], "caution": "Some of these results are doubtful; see the notes after them.", "structure": {"cell": {"a": 7.274, "b": 13.673, "c": 6.466}, "sites": [["Rb", "8j", 0.1624, 0.3532, 0], ["Mn", "4a", 0, 0, 0.25], ["Se", "8j", 0.1888, 0.1023, 0]], "relaxed_in": "r²SCAN+rVV10", "starting_structure": "a measured one from the Crystallography Open Database"}, "values": {"neel_temperature_K": null, "mean_field_temperature_K": 589, "curie_weiss_temperature_K": -608, "model_keeps_the_order": false, "magnon_bandwidth_meV": null, "mean_spins_with_what_they_induce_μB": {"Mn": 4.87}, "chief_couplings": [{"pair": "Mn–Mn", "distance_Å": 3.23, "neighbours": 2, "spins": "opposed", "J_meV": -77.2}, {"pair": "Mn–Mn", "distance_Å": 6.47, "neighbours": 2, "spins": "parallel", "J_meV": -1.2}, {"pair": "Mn–Mn", "distance_Å": 10.09, "neighbours": 4, "spins": "opposed", "J_meV": -0.05}, {"pair": "Mn–Mn", "distance_Å": 10.09, "neighbours": 4, "spins": "opposed", "J_meV": 0.0}]}, "ground_state": {"method": "r²SCAN+rVV10", "program": "dft", "energy_above_hull_meV_per_atom": 0, "magnetic_order": "antiferromagnetic"}, "notes_on_the_results": {"notes": ["In this calculation it is an insulator.", "All of one atom's couplings add up to: Mn +152 meV. In such a sum each counts as positive where it favours this order. The model fades them out between 7 and 14 Å, and each sum is of the faded ones, though the chief couplings are given whole. In the model, parallel spins lie 155 meV per spin above this order, with the structure held.", "Cooled in UppASD, the model ends in a spiral or canted state, 0.10 meV per spin below this order. That gain is 0.1% of the cooled state's energy. In that state the Mn–Mn pairs at 9.73 Å that are parallel in this order have a mean cosine of −0.94, and the Mn–Mn pairs at 10.09 Å that are opposed in this order have a mean cosine of −0.12.", "In a classical Monte Carlo (UppASD) the cooled state orders at 31 K, against 589 K in mean field. Since that state isn't the collinear order that was calculated, only the mean-field figure, which is nearly the same for both, is given as a value. Its couplings of over a twentieth of the strongest join the spins only into chains. The Monte Carlo's figure then rests on what little holds the order together, and on the shape of the sample that was simulated, so it isn't given as a value. Whether and where the real crystal orders would also depend on quantum fluctuations and on the anisotropy, which is left out."]}, "run_times": {"this_property": ["r²SCAN single point (10 atoms, 48 k-points, spin-polarised, light settings): 21 s on 4 vCPUs (AMD EPYC).", "r²SCAN single point with exchange couplings (10 atoms, 75 k-points, spin-polarised): 1.8 min on 16 vCPUs (AMD EPYC).", "UppASD, classical Heisenberg Monte Carlo temperature scan with the model's ground state and spin waves (2 spins and 64 couplings per cell, supercells of some thousands of spins): 2.4 min on 16 vCPUs (AMD EPYC).", "Together these used 68 vCPU-minutes."]}}